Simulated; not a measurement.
{"formula": "LiCa3OsO6", "space_group": "R-3c", "property": "the elastic constants, and the bulk, shear and Young's moduli, in a hybrid", "method": {"name": "small strains in a hybrid, starting from the crystal as relaxed in r²SCANh", "program": "dft", "run_in": "r²SCANh", "as_run": ["The DFT code strained the relaxed crystal in r²SCANh. Its stresses aren't corrected for its coarse k-mesh, since we make no such correction for a magnetic insulator."], "in_general": "The crystal is strained slightly along each independent direction, in the hybrid that relaxed it and its own magnetic order. Each cell's atoms are relaxed on a coarse k-mesh, and r²SCAN's change of stress on a fine one corrects for that, except in a magnetic or correlated insulator, or where a strain nearly closes r²SCAN's gap. The moduli are Hill's means at 0 K. The DFT code relaxes the crystal and each strained cell's atoms, and gives the stresses. Our own scripts combine them and fit the constants."}, "notes": ["The DFT code strained the relaxed crystal in r²SCANh. Its stresses aren't corrected for its coarse k-mesh, since we make no such correction for a magnetic insulator."], "structure": {"cell": {"a": 9.237, "c": 10.718}, "sites": [["Li", "6a", 0, 0, 0.25], ["Ca", "18e", 0.3541, 0, 0.25], ["Os", "6b", 0, 0, 0], ["O", "36f", 0.0284, 0.1842, 0.3938]], "relaxed_in": "r²SCANh", "starting_structure": "a measured one from the Crystallography Open Database"}, "values": {"bulk_modulus_in_GPa": 115, "shear_modulus_in_GPa": 64, "Young's_modulus_in_GPa": 162}, "notes_on_the_results": {"notes": ["Elastic constants in GPa (atoms relaxed under strains of about 1%, x along a and y in the plane of a and b): C₁₁ = 197, C₁₂ = 90.6, C₁₃ = 59.1, C₃₃ = 226, C₄₄ = 67.6, C₁₄ = 1.5.", "A polycrystal, by Hill's mean: bulk modulus 115 GPa, shear modulus 64.0 GPa, Young's modulus 162 GPa, Poisson's ratio 0.27."]}, "run_times": {"this_calculation": ["r²SCANh relaxation in a fixed cell for the elastic constants, 5 runs (22 atoms, 3×3×3 k-mesh, spin-polarised): from 42 s to 2.3 min (both of those: 4 steps) on 16 vCPUs, summing to 8.0 min."]}}